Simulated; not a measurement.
{"formula": "CsNp(PO4)2", "space_group": "P-3", "property": "Mössbauer parameters", "of": {"nucleus": "237Np"}, "method": {"name": "r²SCAN", "program": "dft", "known_error": "In our tests its isomer shifts missed 6 measured ones by 6 mm/s on average, of a range of 92."}, "notes": ["The parameters are for atoms at rest. They are calculated with harder PAW data than usual. Velocities are for the γ ray of 59.54 keV. They are calculated without the U, on the structure and in the magnetic order that r²SCAN+U gave. The coupling is eQVzz, for the ground level's tabulated quadrupole moment Q of +3886 mb (Stone, IAEA, INDC(NDS)-0833, 2021).", "The isomer shift is against NpAl₂, from the density at the nucleus by a straight line that is fitted to the measured shifts of 6 sites. So few sites, of which only one is in a metal, make the known error itself unsure. The one of Np(VI) was missed by 16 mm/s when it was left out of the fit. We haven't compared this nucleus's calculated couplings with measured ones.", "Spin–orbit coupling is left out, which can move the gradients at and beside Np. In our tests it moved some heavy elements' by next to nothing, and Bi's in Bi₂Se₃ by over half.", "The gradients are those of the magnetic state, whose order, uneven filling of the orbitals or slight distortion can give a site a gradient or an asymmetry that the structure's symmetry forbids.", "The remaining notes are on the crystal's structure and ground state.", "The ground state's moments on neptunium are the spins alone, without the orbital moments that spin–orbit coupling brings. The real moments on neptunium, and their order, may be quite different, or they may vanish.", "With spin–orbit coupling a gap in r²SCAN+U is usually too narrow, so it needn't be nearer the real one than the gap without.", "r²SCAN+U can choose the wrong magnetic order, or give one to a crystal that really has none."], "caution": "The crystal's structure or ground state is in some doubt; see the notes after the results.", "structure": {"cell": {"a": 5.155, "c": 9.202}, "sites": [["Cs", "1a", 0, 0, 0], ["Np", "1b", 0, 0, 0.5], ["P", "2d", "1/3", "2/3", 0.2943], ["O", "2d", "1/3", "2/3", 0.1335], ["O", "6g", 0.081, 0.3661, 0.3606]], "relaxed_in": "r²SCAN+U (U = 1 eV on Np)", "starting_structure": "a calculated one from the Open Quantum Materials Database"}, "values": {"sites": {"Np": {"isomer_shift_mm_per_s": -36, "quadrupole_coupling_mm_per_s": null}}}, "ground_state": {"method": "r²SCAN+U", "program": "dft", "energy_above_hull_meV_per_atom": 20, "magnetic_order": "ferromagnetic", "kind_of_order_is_decided_in_this_method": false}, "notes_on_the_results": {"notes": ["At Np the calculation gives a quadrupole coupling eQVzz of −14.39 mm/s, from Vzz = −7.35 along c and η = 0, with Vzz in 10²¹ V/m².", "No quadrupole coupling is given as a value, since the f shell may be partly filled, and this calculation can't be relied on for which of its orbitals are filled.", "No hyperfine field is given, since at Np it usually comes mostly from the 5f electrons' orbital moment, which needs spin–orbit coupling.", "The remaining notes are on the crystal's structure and ground state.", "The magnetic order is undecided, since the lowest states are too close to rank with confidence.", "The electrons with a U may settle in several states, and this is the lowest that a search found in this cell."]}, "run_times": {"this_property": ["r²SCAN single point (12 atoms, 48 k-points, spin-polarised): 13 s on 4 vCPUs (AMD EPYC).", "r²SCAN single point (12 atoms, 196 k-points, spin-polarised): 16 s on 16 vCPUs (Intel Xeon).", "r²SCAN single point with electric field gradients (12 atoms, 196 k-points, spin-polarised, 800 eV cutoff): 40 s on 16 vCPUs (Intel Xeon).", "Together these used 16 vCPU-minutes."]}}